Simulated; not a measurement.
{"formula": "C12H8N2O9P2VZn2", "space_group": "P-1", "property": "magnetic ground state among collinear orders", "method": {"name": "r²SCAN+rVV10", "program": "dft", "known_error": "On insulators without a U in our tests, it told rightly whether a magnet has a net moment or is an antiferromagnet in 124 of 135, missed measured ordered moments by 0.4 μB on average, and gave an order to 9 of 22 that really have none. Its competing phases and elements may have used any of our builds. Put on one zero, their energies agreed within 0.13 meV per atom in nine of ten, but about one magnetic run in fifty ended in another state."}, "notes": ["The moments are spins alone, and a site's is that within a sphere whose radius is about 0.4 of its atom's shortest bond.", "A label such as O6 counts that element's sites, in the structure's order.", "Without a U, the gap in r²SCAN+rVV10 of a compound with moments on an open d shell can be several times too narrow."], "caution": "Some of these results are doubtful; see the notes after them.", "values": {"magnetic_order": "ferromagnetic", "kind_of_order_is_decided_in_this_method": false, "net_moment_μB_per_formula_unit": 1.0, "magnetisation_T": 0.031, "site_moments_μB": {"V": 0.68, "O6": -0.1}, "list_of_orders": [{"order": "spins opposed in none of the V–V pairs at 4.63 Å, none at 7.46 Å, all at 8.00 Å and none at 8.29 Å", "energy_meV_per_magnetic_atom": 0.0}, {"order": "spins opposed in none of the V–V pairs at 4.63 Å, none at 7.46 Å, all at 8.00 Å and all at 8.29 Å", "energy_meV_per_magnetic_atom": 0.0}, {"order": "spins opposed in none of the V–V pairs at 4.63 Å, all at 7.46 Å, all at 8.00 Å and none at 8.29 Å", "energy_meV_per_magnetic_atom": 0.0}, {"order": "spins opposed in none of the V–V pairs at 4.63 Å, all at 7.46 Å, none at 8.00 Å and none at 8.29 Å", "energy_meV_per_magnetic_atom": 0.0}, {"order": "parallel spins", "energy_meV_per_magnetic_atom": 0}, {"order": "spins opposed in all of the V–V pairs at 4.63 Å, all at 7.46 Å, all at 8.00 Å and all at 8.29 Å", "energy_meV_per_magnetic_atom": 0.1}]}, "structure": {"cell": {"a": 7.882, "b": 9.039, "c": 11.683, "alpha": 82.07, "beta": 72.02, "gamma": 75.22}, "sites": [["N", "2i", 0.0786, 0.2731, 0.3408], ["N", "2i", 0.1328, 0.4566, 0.7087], ["H", "2i", 0.0295, 0.099, 0.6682], ["H", "2i", 0.1928, 0.2775, 0.8293], ["H", "2i", 0.2392, 0.6808, 0.2598], ["H", "2i", 0.2801, 0.9783, 0.4966], ["H", "2i", 0.2994, 0.0935, 0.2869], ["H", "2i", 0.4424, 0.4395, 0.3067], ["H", "2i", 0.4573, 0.1321, 0.6789], ["H", "2i", 0.4706, 0.7644, 0.5386], ["Zn", "2i", 0.0651, 0.3809, 0.1761], ["Zn", "2i", 0.4773, 0.2469, 0.9663], ["V", "2i", 0.2221, 0.8647, 0.8462], ["C", "2i", 0.0439, 0.1487, 0.5766], ["C", "2i", 0.0542, 0.6562, 0.5663], ["C", "2i", 0.079, 0.7151, 0.4454], ["C", "2i", 0.1696, 0.5136, 0.5932], ["C", "2i", 0.1816, 0.081, 0.4812], ["C", "2i", 0.1943, 0.1455, 0.364], ["C", "2i", 0.2223, 0.6337, 0.3521], ["C", "2i", 0.232, 0.3224, 0.7363], ["C", "2i", 0.3103, 0.4362, 0.4993], ["C", "2i", 0.3338, 0.4998, 0.3782], ["C", "2i", 0.38, 0.2404, 0.6503], ["C", "2i", 0.4194, 0.2972, 0.5319], ["P", "2i", 0.2159, 0.0392, 0.0739], ["P", "2i", 0.2771, 0.5759, 0.9475], ["O", "2i", 0.0245, 0.0328, 0.1571], ["O", "2i", 0.1375, 0.6672, 0.8769], ["O", "2i", 0.1829, 0.5388, 0.0778], ["O", "2i", 0.2286, 0.0202, 0.9424], ["O", "2i", 0.2511, 0.201, 0.0771], ["O", "2i", 0.3451, 0.8861, 0.7111], ["O", "2i", 0.3576, 0.9187, 0.1212], ["O", "2i", 0.3779, 0.7096, 0.9353], ["O", "2i", 0.4052, 0.4389, 0.8816]], "relaxed_in": "r²SCAN+rVV10", "starting_structure": "a measured one from the Crystallography Open Database"}, "ground_state": {"method": "r²SCAN+rVV10", "program": "dft", "energy_above_hull_meV_per_atom": 142}, "notes_on_the_results": {"notes": ["By their coarse meshes of k-points, the list's energies can be several meV off.", "The lowest orders that were compared lie within 1 meV per magnetic atom of each other, so in this method the crystal would order only below about 10 K, if at all, unless other pairs of spins couple more strongly.", "The magnetic order is undecided, since the lowest states are too close to rank with confidence. One of them has opposed spins and no net moment, and the values are for another.", "This is the lowest state found from 17 collinear starts. The list's distances and energies, per V, are from rougher runs with fewer k-points, on the structure relaxed from parallel spins. The list leaves out further states, from 0.0 up."]}}